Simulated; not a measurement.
{"formula": "Ca2Ru2Al", "space_group": "Immm", "property": "orbital make-up of the electronic states", "method": {"name": "r²SCAN, with Löwdin's projections of the states", "program": "our DFT code", "known_error": "In our tests on 61 crystals, our DFT code and VASP agreed within 0.05 eV on a centre and 1 point on a share nine times in ten, but another choice of orbitals often changes a share by 10 to 60% of itself, and typically moves a centre by 0.1 eV, or by 0.3 for an early metal's d and 0.7 for a metal's p."}, "notes": ["Our DFT code projects the states on free atoms' orbitals, made orthogonal by Löwdin's method, and our own script averages over energy, so counts and shares are approximate.", "A shell's centre is the mean energy of the middle 80% of its filled states, over all its element's atoms, and its marks are the means around their 10% and 90% points. Its count includes its share of the bonds, so a formally empty shell has one too.", "Energies are from the Fermi level, and states are counted down to −12 eV, or −17 for Al 3p. A shell may have gaps between its marks, so its centre is a mean and needn't be a level. Weight in a distant band can pull a mark far out, and the centre too.", "Densities of states are of both spins, and are converged to about 5%, except beside narrow peaks and in dips. Those at the Fermi level are averaged over about 0.1 eV, so beside a steep edge they take in its tail.", "The rest of the states lies in shells that aren't named, such as most elements' outer s, or in no orbital, as between the atoms. Most metals' empty p shells aren't projected on, so their neighbours' counts and shares take in part of that weight.", "The empty d shell of Ca is projected on for the shares, and not for the counts.", "The d shell of Ca is wide enough to take in part of the neighbours' states, so its weight at the Fermi level can be too high."], "values": {"filled_shells": {"Ru 4d": {"electrons_per_atom": 7.7, "centre_eV": -2.08, "lower_mark_eV": -3.7, "upper_mark_eV": -0.8}, "Al 3p": {"electrons_per_atom": 2.4, "centre_eV": -2.47, "lower_mark_eV": -3.9, "upper_mark_eV": -0.6}}, "states_at_the_fermi_level_per_eV_per_atom": 0.42, "mean_states_per_eV_per_atom_in_ranges_from_the_fermi_level": {"−1.5 to 0 eV": 0.99, "−0.3 to 0 eV": 0.49, "0 to 0.3 eV": 0.45, "0 to 1.5 eV": 0.71}, "shares_at_the_fermi_level_percent": {"Ru 4d": 49, "Ca 3d": 17, "Al 3p": 15, "the rest": 20}, "states_at_the_fermi_level_per_eV_per_atom_of_its_element": {"Ca 3d": 0.18, "Ru 4d": 0.52, "Al 3p": 0.31}}, "structure": {"cell": {"a": 4.305, "b": 5.116, "c": 9.482}, "sites": [["Ca", "4i", 0, 0, 0.3009], ["Ru", "4g", 0, 0.2664, 0], ["Al", "2b", 0, 0.5, 0.5]], "relaxed_in": "r²SCAN", "starting_structure": "a calculated one from the Alexandria database"}, "ground_state": {"method": "r²SCAN", "program": "our DFT code", "energy_above_hull_meV_per_atom": 89, "magnetic_order": "none"}, "notes_on_the_results": {"notes": ["Within 1.5 eV of the Fermi level the density of states, per eV and atom and averaged over about 0.1 eV, is highest (1.89) at −1.10 eV. It stays above half of that from −2.38 to −0.78 eV, which reaches beyond those 1.5 eV. Within 1.5 eV of the Fermi level it is lowest (0.41) at +0.05 eV."]}, "run_times": {"this_property": ["Our DFT code, r²SCAN single point with density of states, 2 runs (5 atoms, 9×9×9 k-mesh, 17×17×17 k-mesh for the density of states): 17 to 18 s each on 16 vCPUs (AMD EPYC).", "Of these, the runs added for the analysis of the shells (methods run: r²SCAN) used 4.5 vCPU-minutes.", "Of these, the runs added for the analysis of the Fermi level (methods run: r²SCAN) used 4.8 vCPU-minutes.", "A calculation may also rest on runs that weren't added for it."]}}